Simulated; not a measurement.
{"formula": "Rb3CeF6", "space_group": "P2_1/c", "property": "orbital make-up of the electronic states", "method": {"name": "r²SCAN+U (U = 1 eV on Ce), with Löwdin's projections of the states", "program": "dft", "known_error": "We haven't tested it with a U on an f shell, and without a U another choice of orbitals often changes a share by 10 to 60% of itself, and typically moves a centre by 0.1 eV, or by 0.3 for an early metal's d and 0.7 for a metal's p."}, "notes": ["The DFT code projects the states on free atoms' orbitals, made orthogonal by Löwdin's method, and our own script averages over energy, so counts and shares are approximate.", "A shell's centre is the mean energy of the middle 80% of its filled states, over all its element's atoms, and its marks are the means around their 10% and 90% points. Its count includes its share of the bonds, so a formally empty shell has one too.", "What a shell has below the lowest energy that is counted, as in the 2s bands of N, O and F, is left out, so its count can be short.", "Energies are from the valence-band top, and states are counted down to −12 eV, or −17 for Rb 4p. A shell may have gaps between its marks, so its centre is a mean and needn't be a level. Weight in a distant band can pull a mark far out, and the centre too.", "The U lowers the filled states of the shell that it acts on and raises the empty ones, so these figures depend on its size.", "The shares of the highest filled and the lowest empty state are means over any states that are degenerate with them. Those within 0.3 eV can differ, since a flatter band nearby can outweigh that state.", "The rest of the states lies in shells that aren't named, such as most elements' outer s, or in no orbital, as between the atoms. At the lowest empty state it is so large that the named shells are a poor description. Most metals' empty p shells aren't projected on, so their neighbours' counts and shares take in part of that weight.", "The d shell of Ce is wide enough to take in part of the neighbours' states, so its weight in the filled states can be too high.", "These states are calculated without spin–orbit coupling, which would split Ce 4f and Rb 4p.", "The remaining notes are on the crystal's structure and ground state.", "In our tests on UO₂, CeO₂ and CeF₃, the gap in r²SCAN+U was about 1 to 3 eV too narrow (against the measured gaps in Chen and Kaltsoyannis, J. Phys. Chem. C 126, 11426, 2022; Lukens et al., Chemical Science, 2023; and Itoh et al., Journal of Luminescence, 2009).", "r²SCAN+U can choose the wrong magnetic order, or give one to a crystal that really has none."], "caution": "The crystal's structure or ground state is in some doubt; see the notes after the results.", "values": {"filled_shells": {"Rb 4p": {"electrons_per_atom": 6.0, "centre_eV": -11.54, "lower_mark_eV": -11.7, "upper_mark_eV": -11.2}, "Ce 5d": {"electrons_per_atom": 1.0, "centre_eV": -5.84, "lower_mark_eV": -6.6, "upper_mark_eV": -5.6}, "Ce 4f": {"electrons_per_atom": 1.2, "centre_eV": -0.47, "lower_mark_eV": -5.0, "upper_mark_eV": 0.0}, "F 2p": {"electrons_per_atom": 5.7, "centre_eV": -5.27, "lower_mark_eV": -5.9, "upper_mark_eV": -4.8}}, "shares_within_0.3_eV_of_the_valence_band_top_percent": {"Ce 4f": 100}, "shares_within_0.3_eV_of_the_conduction_band_bottom_percent": {"Ce 4f": 94, "F 2p": 3, "the rest": 3}, "shares_of_the_highest_filled_state_percent": {"Ce 4f": 100}, "shares_of_the_lowest_empty_state_percent": {"Ce 5d": 1, "the rest": 99}, "other_spins_edge_below_the_valence_band_top_eV": 4.68, "other_spins_edge_above_the_conduction_band_bottom_eV": 0.02, "top_and_bottom_have_opposite_spins": false}, "structure": {"cell": {"a": 6.683, "b": 6.961, "c": 11.425, "beta": 124.13}, "sites": [["Rb", "2a", 0, 0, 0], ["Rb", "4e", 0.222, 0.0541, 0.7429], ["Ce", "2d", 0.5, 0, 0.5], ["F", "4e", 0.1714, 0.1791, 0.4484], ["F", "4e", 0.247, 0.7355, 0.4212], ["F", "4e", 0.3982, 0.066, 0.2752]], "relaxed_in": "r²SCAN+U (U = 1 eV on Ce)", "starting_structure": "a calculated one from the Alexandria database"}, "ground_state": {"method": "r²SCAN+U", "program": "dft", "energy_above_hull_meV_per_atom": 25, "magnetic_order": "ferromagnetic", "kind_of_order_is_decided_in_this_method": false}, "notes_on_the_results": {"notes": ["The highest energy at which Rb 4p holds most of the states is −11.16 eV, and the next band begins 4.95 eV above that.", "The remaining notes are on the crystal's structure and ground state.", "The magnetic order is undecided, since the lowest states are too close to rank with confidence.", "The electrons with a U may settle in several states, and this is the lowest that a search found in this cell."]}, "run_times": {"this_property": ["r²SCAN+U single point with density of states (20 atoms, 48 k-points, 432-point k-mesh for the density of states, spin-polarised): 4.3 min on 16 vCPUs (Intel Xeon)."]}}